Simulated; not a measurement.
{"formula": "NaBr", "space_group": "Fm-3m", "property": "the gap and the moments in HISS, a hybrid with two range separations", "method": {"name": "a middle-range hybrid, starting from the crystal as relaxed in r²SCAN+rVV10", "program": "dft", "run_in": "HISS", "in_general": "HISS has exact exchange only at middle range (Lucero et al., 2012). Spin–orbit coupling and zero-point motion are left out. Allowing for those, in our tests it usually beat HSE06 in main-group semiconductors above 1.5 eV (tetrahedral ones mostly within 0.3), copper and silver halides, and wide-gap ionic crystals, though there it stays too narrow. Narrower gaps were too wide, and transition-metal oxides' by up to 3 eV. The DFT code gives the levels and the moments, and our own scripts find the band edges among them.", "caveats": ["The authors of HISS fitted its three parameters partly to the band gaps of a small set of solids, and this crystal may have been among them."]}, "notes": ["The DFT code calculated the crystal as relaxed in r²SCAN+rVV10, with no atom moved, in HISS, which has exact exchange only at middle range, on PBE: at most 36%, where two electrons are 0.8 Å apart, and none where they meet or are far apart."], "values": {"band_gap_by_HISS_in_eV": 6.07, "excess_of_the_least_direct_gap_over_the_band_gap_by_HISS_in_eV": 0}, "structure": {"cell": {"a": 5.897}, "sites": [["Na", "4a", 0, 0, 0], ["Br", "4b", 0.5, 0.5, 0.5]], "relaxed_in": "r²SCAN+rVV10", "starting_structure": "a measured one from the Crystallography Open Database"}, "notes_on_the_results": {"notes": ["Band gap (HISS): 6.07 eV, direct, at Γ. r²SCAN+rVV10's own gap is 4.99 eV, and direct."]}, "run_times": {"this_calculation": ["HISS single point with band energies (2 atoms, 5×5×5 k-mesh, bands at 1 k-point): 3 s on 16 vCPUs (Intel Xeon)."]}}